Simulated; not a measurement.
{"formula": "C5H5Br3GaN", "space_group": "P2_1/c", "property": "band gap", "method": {"name": "HSE06, without phonons or spin–orbit coupling, but for the values that name the coupling", "program": "dft", "known_error": "In our tests on crystals of molecules or rare-gas atoms, HSE06's gap was 2 to 4.6 eV narrower than our G₀W₀'s and 3.8 narrower than one measured band gap, though 0.3 above one edge of absorption."}, "notes": ["Coordinates of k are in the reciprocal axes of the conventional cell."], "values": {"band_gap_eV": 4.83, "gap_type": "direct", "valence_top_at": "zone-boundary point k = (0.5, 0, 0)", "conduction_bottom_at": "zone-boundary point k = (0.5, 0, 0)", "least_direct_gap_eV": 4.83, "band_gap_with_spin_orbit_eV": 4.76}, "structure": {"cell": {"a": 6.628, "b": 16.055, "c": 10.112, "beta": 116.76}, "sites": [["N", "4e", 0.2312, 0.1955, 0.2218], ["H", "4e", 0.1041, 0.7127, 0.4283], ["H", "4e", 0.1052, 0.5381, 0.7134], ["H", "4e", 0.2002, 0.5625, 0.4365], ["H", "4e", 0.4373, 0.6689, 0.13], ["H", "4e", 0.4958, 0.0165, 0.3699], ["Ga", "4e", 0.3097, 0.1857, 0.7193], ["C", "4e", 0.0214, 0.167, 0.1371], ["C", "4e", 0.0292, 0.5833, 0.3676], ["C", "4e", 0.1411, 0.0278, 0.2162], ["C", "4e", 0.3577, 0.0578, 0.3034], ["C", "4e", 0.3969, 0.1422, 0.3045], ["Br", "4e", 0.0305, 0.1243, 0.5112], ["Br", "4e", 0.3418, 0.1248, 0.9355], ["Br", "4e", 0.3415, 0.6876, 0.7827]], "relaxed_in": "r²SCAN+rVV10", "starting_structure": "a measured one from the Crystallography Open Database"}, "ground_state": {"method": "r²SCAN+rVV10", "program": "dft", "energy_above_hull_meV_per_atom": 138, "band_gap_eV": 3.93, "magnetic_order": "none"}, "notes_on_the_results": {"notes": ["The valence bands are as high at a point near k = (0.52, 0, −0.2), to within 0.01 eV.", "The gap with spin–orbit coupling is HSE06's, less the 0.07 eV that the coupling takes from the gap in r²SCAN on this structure."]}, "run_times": {"this_property": ["HSE06 single point with band energies (60 atoms, 6 k-points, bands at 7 k-points): 56 s on 32 vCPUs (Intel Xeon).", "r²SCAN single point, 2 runs (60 atoms): 8 s (12 k-points) and 34 s (40 k-points) on 16 vCPUs.", "r²SCAN single point with band energies, 3 runs (60 atoms, 12 k-points): from 12 s (bands at 20 k-points) to 26 s (bands at 42 k-points) on 16 vCPUs (AMD EPYC), summing to 57 s.", "r²SCAN+SOC single point with band energies (60 atoms, 12 k-points, with a search for the band edges over many further k-points): 29 s on 16 vCPUs (AMD EPYC).", "Together these used 64 vCPU-minutes.", "Of these, the runs added for a study of the band edges with spin–orbit coupling (methods run: r²SCAN, r²SCAN+SOC) used 34 vCPU-minutes.", "A calculation may also rest on runs that weren't added for it."]}}